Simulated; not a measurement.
{"formula": "KAgHfS3", "space_group": "P2_1/m", "property": "electric field gradients and quadrupole couplings", "method": {"name": "r²SCAN", "program": "dft", "known_error": "In our tests on 74 crystals, 83 quadrupole couplings of various elements lay typically 10% from the measured ones, and within 25% four times in five, though small ones can be far off."}, "notes": ["The gradients are for atoms at rest. Vzz is the tensor's principal value of largest size. A coupling is the size of eQVzz/h, for the isotope's tabulated quadrupole moment Q (Stone, IAEA, INDC(NDS)-0833, 2021). A site's number counts its element's sites in the structure's order.", "Spin–orbit coupling is left out, which can move the gradients at and beside Hf. In our tests it moved some heavy elements' by next to nothing, and Bi's in Bi₂Se₃ by over half.", "The remaining notes are on the crystal's structure and ground state.", "r²SCAN puts Cu's and Ag's filled d levels too high, so such a compound's gap is typically 0.6 to 1.1 eV too narrow, and can close."], "caution": "Some of these results are doubtful; see the notes after them.", "values": {"sites": {"K": {"Vzz_1e21_V_per_m2": -1.09, "asymmetry": 0.58, "Vzz_axis": "at 44° to its shortest bond (to S)", "isotope": "39K", "quadrupole_coupling_size_MHz": 1.59, "highest_NQR_line_MHz": 0.836}, "Ag": {"Vzz_1e21_V_per_m2": -1.57, "asymmetry": 0.57}, "Hf": {"Vzz_1e21_V_per_m2": -11.4, "asymmetry": 0.8, "isotope": "177Hf", "quadrupole_coupling_size_MHz": 925, "highest_NQR_line_MHz": 185}, "S1": {"Vzz_1e21_V_per_m2": 4.02, "asymmetry": 0.75, "isotope": "33S", "quadrupole_coupling_size_MHz": 6.74, "highest_NQR_line_MHz": 3.67}, "S2": {"Vzz_1e21_V_per_m2": 6.91, "asymmetry": 0.22, "isotope": "33S", "quadrupole_coupling_size_MHz": 11.6, "highest_NQR_line_MHz": 5.84}, "S3": {"Vzz_1e21_V_per_m2": -1.88, "asymmetry": 0.92, "isotope": "33S", "quadrupole_coupling_size_MHz": 3.15, "highest_NQR_line_MHz": 1.79}}}, "structure": {"cell": {"a": 8.317, "b": 3.823, "c": 9.355, "beta": 108.72}, "sites": [["K", "2e", 0.2656, 0.25, 0.2324], ["Ag", "2e", 0.4294, 0.25, 0.8927], ["Hf", "2e", 0.8179, 0.25, 0.3441], ["S", "2e", 0.3735, 0.25, 0.6168], ["S", "2e", 0.7602, 0.25, 0.0647], ["S", "2e", 0.9634, 0.25, 0.6379]], "relaxed_in": "r²SCAN", "starting_structure": "a calculated one, made by putting other elements into a structure from the Materials Project or the Crystallography Open Database and relaxing it with the learned potential PET-OMat"}, "ground_state": {"method": "r²SCAN", "program": "dft", "energy_above_hull_meV_per_atom": 8, "magnetic_order": "none"}, "notes_on_the_results": {"notes": ["Where the asymmetry is near 1, Vzz's sign and axis say little."]}, "run_times": {"this_property": ["r²SCAN single point with electric field gradients (12 atoms, 144 k-points): 39 s on 4 vCPUs (Intel Xeon)."]}}